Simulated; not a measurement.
{"formula": "Zr2AuIn", "space_group": "Pmmm", "property": "Bader charges", "method": {"name": "r²SCAN, with Bader's analysis of the density", "program": "our DFT code", "known_error": "In our tests on over 100 crystals, our DFT code's and VASP's mean charges of an element differed by 0.01 e in the median, and by about 0.3 e at most, in perchlorates, where our DFT code's match a calculation with all the electrons."}, "notes": ["A Bader charge is not an oxidation state: in a salt it's usually smaller, and in an alloy it also counts how the atoms share the space.", "Our own script averages the atoms' charges, and gives any maximum of the density on a bond between two like atoms of a non-metal or metalloid to those atoms.", "Electrons between the atoms, as in an electride, count as an atom's unless the density has a maximum there.", "The values leave out spin–orbit coupling."], "caution": "The crystal's structure or ground state is in some doubt; see the notes after the results.", "structure": {"cell": {"a": 3.204, "b": 4.232, "c": 6.125}, "sites": [["Zr", "2q", 0, 0, 0.2394], ["Au", "1f", 0.5, 0.5, 0], ["In", "1h", 0.5, 0.5, 0.5]], "relaxed_in": "r²SCAN", "starting_structure": "a calculated one from the Alexandria database"}, "values": {"mean_charges_e": {"Zr": 1.19, "Au": -1.62, "In": -0.76}, "mean_basin_volumes_Å3": {"Zr": 16.5, "Au": 25.9, "In": 24.2}}, "ground_state": {"method": "r²SCAN", "program": "our DFT code", "energy_above_hull_meV_per_atom": 43, "magnetic_order": "antiferromagnetic"}, "notes_on_the_results": {"notes": ["The remaining notes are on the crystal's structure and ground state.", "Another structure of this formula, one from Alexandria in space group P4/mmm, lies 19 meV per atom below the crystal.", "DFT often gives a metal weak moments that the real one lacks, so this one's may not be real.", "Against the structure on which the magnetic orders were first compared, the lowest one's relaxation strains the crystal by up to 2.3%."]}, "run_times": {"this_property": ["Our DFT code, r²SCAN single point with Bader charges, 2 runs (8 atoms, 1,248 k-points, spin-polarised): 51 to 71 s each on 16 vCPUs (Intel Xeon)."]}}